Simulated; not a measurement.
{"formula": "BiFe2ScO6", "space_group": "R3", "property": "band gap and magnetic moments under pressure", "method": {"name": "r²SCAN+U (U = 2.5 eV on Fe), from cells of slightly less and more volume with the shape and atoms relaxed, at 0 K", "program": "dft", "known_error": "In our tests of r²SCAN on nine mostly stiff crystals without moments, the gap's dE/d ln V was on average 1.0 eV from the measured one and its dE/dP 7 meV per GPa, though a soft crystal's error per GPa can be many times that, and those tests say nothing of a magnet's slopes."}, "notes": ["The slopes leave out spin–orbit coupling, which can change them.", "The remaining notes are on the crystal's structure and ground state.", "In our tests on oxides, the gap in r²SCAN with a U missed measured ones by 0.5 eV on average, and was about as often too wide as too narrow.", "r²SCAN+U can choose the wrong magnetic order, or give one to a crystal that really has none."], "caution": "Some of these results are doubtful; see the notes after them.", "structure": {"cell": {"a": 5.388, "c": 13.927}, "sites": [["Bi", "3a", 0, 0, 0], ["Fe", "3a", 0, 0, 0.2227], ["Fe", "3a", 0, 0, 0.7259], ["Sc", "3a", 0, 0, 0.5132], ["O", "9b", 0.0439, 0.6947, 0.7911], ["O", "9b", 0.0958, 0.3546, 0.2891]], "relaxed_in": "r²SCAN+U (U = 2.5 eV on Fe)", "starting_structure": "a calculated one from the Alexandria database"}, "values": {"gap_slope_with_pressure_meV_per_GPa": null, "gap_slope_with_log_volume_eV": null, "least_direct_gap_slope_with_log_volume_eV": -0.41, "log_moment_slope_with_log_volume": 0.15, "hydrostatic_bulk_modulus_GPa": 156}, "ground_state": {"method": "r²SCAN+U", "program": "dft", "energy_above_hull_meV_per_atom": 56, "band_gap_eV": 2.29, "band_gap_with_spin_orbit_eV": 2.22, "magnetic_order": "ferrimagnetic"}, "notes_on_the_results": {"notes": ["With 2% less and more volume (steps of 0.02 in ln V), and the shape and atoms relaxed, in the same magnetic order, the pressure changes by +3.26 and −2.98 GPa, which is a bulk modulus of 156 GPa. Each 1% of volume changes a by 0.24% and c by 0.52%.", "The r²SCAN+U gap changes by +3 meV when squeezed and by −34 meV when stretched. Those make no single slope, as the bottom of the conduction bands moves to another k-point when stretched. The squeezed side alone gives a dE/d ln V of −0.13 eV and the stretched side −1.68, and neither counts as a result.", "The least direct gap changes by +5 meV when squeezed and by −11 meV when stretched, so its dE/d ln V is −0.41 eV and its dE/dP is 2.6 meV per GPa. The two sides differ, so that slope is rough.", "The integral of the spin density's size, which is 0.90 μB per atom, changes by −0.29% when squeezed and by +0.30% when stretched, so d ln m/d ln V is 0.15.", "A slope of under 1 eV in the volume is within the method's error, so even its sign is unsure.", "The remaining notes are on the crystal's structure and ground state.", "Its opposed Fe moments are equal, as in an antiferromagnet, and it counts as ferrimagnetic only because no symmetry relates their sites."]}, "run_times": {"this_property": ["r²SCAN+U relaxation in a fixed cell, 5 runs (10 atoms, 7×7×7 k-mesh, spin-polarised): from 14 s (2 steps) to 37 s (6 steps) on 16 vCPUs (AMD EPYC), summing to 1.9 min.", "r²SCAN+U single point with band energies, 3 runs (10 atoms, 7×7×7 k-mesh, spin-polarised): from 11 s (bands at 57 k-points) to 14 s (bands at 55 k-points) on 16 vCPUs (AMD EPYC), summing to 37 s.", "Together these used 41 vCPU-minutes."]}}